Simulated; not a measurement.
{"formula": "Sc6RuPd", "space_group": "I4/mmm", "property": "orbital make-up of the electronic states", "method": {"name": "r²SCAN, with Löwdin's projections of the states", "program": "our DFT code", "known_error": "In our tests on 61 crystals, our DFT code and VASP agreed within 0.05 eV on a centre and 1 point on a share nine times in ten, but another choice of orbitals often changes a share by 10 to 60% of itself, and typically moves a centre by 0.1 eV, or by 0.3 for an early metal's d and 0.7 for a metal's p."}, "notes": ["Our DFT code projects the states on free atoms' orbitals, made orthogonal by Löwdin's method, and our own script averages over energy, so counts and shares are approximate.", "A shell's centre is the mean energy of the middle 80% of its filled states, over all its element's atoms, and its marks are the means around their 10% and 90% points. Its count includes its share of the bonds, so a formally empty shell has one too.", "Energies are from the Fermi level, and states are counted down to −12 eV, or −17 for Sc 3d. A shell may have gaps between its marks, so its centre is a mean and needn't be a level. Weight in a distant band can pull a mark far out, and the centre too.", "Densities of states are of both spins, and are converged to about 5%, except beside narrow peaks and in dips. Those at the Fermi level are averaged over about 0.1 eV, so beside a steep edge they take in its tail.", "The rest of the states lies in shells that aren't named, such as most elements' outer s, or in no orbital, as between the atoms. Most metals' empty p shells aren't projected on, so their neighbours' counts and shares take in part of that weight.", "The d shell of Sc is wide enough to take in part of the neighbours' states, so its weight in the filled states and at the Fermi level can be too high.", "The remaining notes are on the crystal's structure and ground state.", "r²SCAN can give a metal moments that are too large, or that the real one lacks, and can choose the wrong order."], "structure": {"cell": {"a": 4.663, "c": 15.563}, "sites": [["Sc", "4e", 0, 0, 0.2465], ["Sc", "8g", 0, 0.5, 0.0999], ["Ru", "2a", 0, 0, 0], ["Pd", "2b", 0, 0, 0.5]], "relaxed_in": "r²SCAN", "starting_structure": "a calculated one from the Alexandria database"}, "values": {"filled_shells": {"Sc 3d": {"electrons_per_atom": 1.8, "centre_eV": -1.31, "lower_mark_eV": -3.4, "upper_mark_eV": -0.3}, "Ru 4d": {"electrons_per_atom": 7.6, "centre_eV": -2.09, "lower_mark_eV": -3.3, "upper_mark_eV": -1.2}, "Pd 4d": {"electrons_per_atom": 9.3, "centre_eV": -3.92, "lower_mark_eV": -4.3, "upper_mark_eV": -2.7}}, "states_at_the_fermi_level_per_eV_per_atom": 0.67, "mean_states_per_eV_per_atom_in_ranges_from_the_fermi_level": {"−1.5 to 0 eV": 0.85, "−0.3 to 0 eV": 0.78, "0 to 0.3 eV": 0.65, "0 to 1.5 eV": 1.1}, "shares_at_the_fermi_level_percent": {"Sc 3d": 71, "Ru 4d": 6, "Pd 4d": 4, "the rest": 18}, "states_at_the_fermi_level_per_eV_per_atom_of_its_element": {"Sc 3d": 0.64, "Ru 4d": 0.34, "Pd 4d": 0.24}}, "ground_state": {"method": "r²SCAN", "program": "our DFT code", "energy_above_hull_meV_per_atom": 74, "magnetic_order": "ferromagnetic"}, "notes_on_the_results": {"notes": ["Within 1.5 eV of the Fermi level the density of states, per eV and atom and averaged over about 0.1 eV, is highest (1.33) at the upper end of that range. Within 1.5 eV of the Fermi level it is lowest (0.60) at −1.45 eV."]}, "run_times": {"this_property": ["Our DFT code, r²SCAN single point with density of states (8 atoms, 8×8×8 k-mesh, 15×15×15 k-mesh for the density of states, spin-polarised): 46 s on 16 vCPUs (Intel Xeon)."]}}